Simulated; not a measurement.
{"formula": "MnRh3Al2", "space_group": "P4/mmm", "property": "magnetocrystalline anisotropy and orbital moments", "method": {"name": "r²SCAN with spin–orbit coupling, in the projected form, by second variation, summed by tetrahedra", "program": "dft", "known_error": "On 20 ferromagnetic metals in our tests, given their measured structures and orders, it had the measured easy direction for 16 and the anisotropy constant within a factor of two for 10, but another order can reverse its sign. r²SCAN has no unique form for spins that can tilt. On 60 random magnets with small cells, in the DFT code but with smearing, older PAW data and coarser k-meshes, the spin–orbit part in its multicollinear form, which we trust less, differed from the projected form's by a median of 21%, and had the other sign for 6. In the projected form, second variation came within 10% of self-consistent runs for 56 of the 58 of those that had both."}, "notes": ["The anisotropy is for 0 K, and includes the dipolar energy. We haven't tested the orbital moments against measurements.", "An element's sites are numbered as they come in the structure.", "The remaining notes are on the crystal's structure and ground state.", "r²SCAN can give a metal moments that are too large, or that the real one lacks, and can choose the wrong order."], "structure": {"cell": {"a": 2.998, "c": 9.016}, "sites": [["Mn", "1a", 0, 0, 0], ["Rh", "1d", 0.5, 0.5, 0.5], ["Rh", "2h", 0.5, 0.5, 0.1758], ["Al", "2g", 0, 0, 0.3322]], "relaxed_in": "r²SCAN", "starting_structure": "a calculated one from the Alexandria database"}, "values": {"anisotropy_constant_MJ_per_m3": -0.28, "anisotropy_energy_meV_per_magnetic_atom": -0.14, "easy_plane_at_right_angles_to": "c", "direction_is_clear_of_the_k_point_error": true, "orbital_moments_μB": {"spins along c": {"Mn": 0.016, "Rh2": 0.009}, "spins along a": {"Mn": 0.017, "Rh2": 0.008}}}, "ground_state": {"method": "r²SCAN", "program": "dft", "energy_above_hull_meV_per_atom": 15, "magnetic_order": "antiferromagnetic"}, "notes_on_the_results": {"notes": ["In the calculated order, spins are parallel out to 8.99 Å, and opposed in all of the Mn–Mn pairs at 9.02 Å and in none at 9.48 Å. The real crystal's pattern can be another.", "Spin–orbit coupling is added to the collinear state by second variation. In r²SCAN the spin moments within atomic spheres are Mn ±3.98, Rh2 ±0.33 μB. The magnetic atoms are taken to be those of Mn.", "The spins lie in the plane at right angles to c. Along c they cost 0.144 meV per magnetic atom more, so K = −0.284 MJ/m³, to within about 0.019 from the k-points and how they are summed.", "In meV per magnetic atom, the energy along a less that along c is made of +0.101 from spin–orbit coupling in second variation with smearing, +0.002 from removing the smearing and −0.246 from the dipolar fields between the atoms (without a sample's shape). Half the change in each element's spin–orbit energy is Mn +0.071, Rh +0.032, Al +0.003. That splits what two elements cause together equally between them, and would add up to the first part if second order were exact.", "Orbital moments are means over a site's atoms, projected on orthogonalised (Löwdin) atomic orbitals, in second variation, and positive where parallel to the atom's spin.", "The dipolar part is summed over the spin density of the run without spin–orbit coupling. It leaves out each atom's field on itself, taking an atom to be all the points that lie nearest to it.", "In its projected form, r²SCAN sees the spin density only along the direction that is being tested, so a tilt of the spins away from that direction has no exchange field.", "The finest k-mesh has 6,534 points. The directions' energies are summed on it by tetrahedra, which have no smearing but converge more slowly with the k-mesh. The density, the spin and orbital moments and the elements' shares have a Gaussian smearing of 0.1 eV. The PAW data and the cutoff, of 528 eV, are the defaults of the DFT code.", "The remaining notes are on the crystal's structure and ground state.", "The crystal lies 15 meV per atom above another structure of this formula, one built by analogy with a form of MnNi₃Al₂, in space group P-3m1."]}, "run_times": {"this_property": ["r²SCAN single point (12 atoms, 242 k-points, spin-polarised): 16 s on 4 vCPUs (Intel Xeon).", "NumPy and SciPy, dipolar sum over the spin density: 5 s on 4 vCPUs (Intel Xeon).", "r²SCAN single point with force-theorem magnetic anisotropy, continued from the converged state, 3 runs (12 atoms, 242 k-points, spin-polarised): from 57 s to 8.6 min (6,534-point k-mesh for the non-self-consistent bands) on 4 vCPUs (Intel Xeon), summing to 12 min.", "Together these used 51 vCPU-minutes."]}}